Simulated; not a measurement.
{"formula": "Ag3AsSe4", "space_group": "I-42m", "property": "Seebeck coefficient against doping and temperature", "of": {"carriers": "electrons"}, "method": {"name": "Boltzmann equation at a constant relaxation time, on HSE06's bands with spin–orbit coupling, as our own script fitted them to its levels and r²SCAN's", "program": "The DFT code and BoltzTraP2 26.3.1", "known_error": "In our tests on five undoped semimetals at 300 K, it had the wrong sign in two, and missed the measured coefficients by 8 to 79 μV/K, while it gave another, Fe₂VAl, a false gap of about 1 eV. In later tests with the DFT code on ScAs and WSi₂, whose bands overlap by over 1 eV, it had the right signs, and missed their small coefficients by up to 7 μV/K. In our tests on 16 doped crystals with gaps under 1 eV in r²SCAN, it missed 66 measured coefficients by 20 μV/K in the median, and nine in ten by under 70."}, "notes": ["BoltzTraP2 interpolated the bands from 184 k-points that symmetry leaves distinct, and misses further points near the edges by about 3 meV.", "The undoped values hang on the gap, and the coefficient above all on the assumption that electrons and holes have the same relaxation time. At 300 and 600 K they hold only for a perfect crystal, since a real one's defects can outnumber so few carriers. At 300 K the coefficient can be tens of μV/K off, since the sums count no state over 18 kT from the Fermi level.", "Each mass is that of one parabolic band with as many electrons and the same conductivity or Seebeck coefficient. Those are of the electrons alone, and count the undoped crystal's own among them.", "The values without an axis are for grains of all orientations side by side.", "While one sign of carrier conducts, the coefficient depends on how the relaxation time changes with energy, and not on its length. The second set of values has scattering in proportion to the density of states, which in doped crystals missed measurements by more, nearly always falling short, and sometimes had the wrong sign.", "Doping only moves the Fermi level in the static crystal's bands, which is crude at 10²¹ per cm³. Phonon drag and polarons are left out, and whether the crystal can be so doped or so heated isn't calculated.", "The remaining notes are on the crystal's structure and ground state.", "r²SCAN+rVV10 puts Cu's and Ag's filled d levels too high, so such a compound's gap is typically 0.6 to 1.1 eV too narrow, and can close."], "caution": "Some of these results are doubtful; see the notes after them.", "structure": {"cell": {"a": 5.969, "c": 11.518}, "sites": [["Ag", "2a", 0, 0, 0], ["Ag", "4d", 0, 0.5, 0.25], ["As", "2b", 0, 0, 0.5], ["Se", "8i", 0.2289, 0.2289, 0.3814]], "relaxed_in": "r²SCAN+rVV10", "starting_structure": "a guess, made by putting other elements into another crystal's structure, and relaxing or resizing it with learned potentials"}, "values": {"net_doping_per_cm3": [1e+18, 1e+19, 1e+20, 1e+21], "seebeck_coefficient_microvolt_per_K": {"300 K": [-199, -65, -52, null], "600 K": [-294, -134, -95, null], "900 K": [-269, -216, -140, null]}, "seebeck_coefficient_with_scattering_by_density_of_states_microvolt_per_K": {"300 K": [-143, -22, 69, null], "600 K": [-224, -60, 52, null], "900 K": [-248, -111, 22, null]}, "seebeck_coefficient_by_axis_microvolt_per_K": {"a": {"300 K": [-200, -65, -58, null], "600 K": [-295, -135, -105, null], "900 K": [-276, -222, -153, null]}, "c": {"300 K": [-199, -66, -41, null], "600 K": [-294, -132, -72, null], "900 K": [-255, -202, -108, null]}}, "conductivity_over_relaxation_time_1e18_per_ohm_m_s": {"300 K": [0.26, 2.1, 9.4, null], "600 K": [0.22, 1.8, 8.5, null], "900 K": [0.28, 1.3, 7.2, null]}, "conductivity_over_relaxation_time_by_axis_1e18_per_ohm_m_s": {"a": {"300 K": [0.26, 2.1, 9.6, null], "600 K": [0.22, 1.8, 8.8, null], "900 K": [0.28, 1.4, 7.7, null]}, "c": {"300 K": [0.26, 2.1, 9.0, null], "600 K": [0.22, 1.8, 7.7, null], "900 K": [0.27, 1.3, 6.3, null]}}, "undoped_seebeck_coefficient_microvolt_per_K": {"300 K": -720, "600 K": -338, "900 K": -209}, "undoped_seebeck_coefficient_with_scattering_by_density_of_states_microvolt_per_K": {"300 K": -926, "600 K": -446, "900 K": -283}, "undoped_seebeck_coefficient_by_axis_microvolt_per_K": {"a": {"300 K": -738, "600 K": -344, "900 K": -218}, "c": {"300 K": -683, "600 K": -324, "900 K": -192}}, "undoped_conductivity_over_relaxation_time_1e18_per_ohm_m_s": {"300 K": 2.5e-05, "600 K": 0.018, "900 K": 0.2}, "undoped_conductivity_over_relaxation_time_by_axis_1e18_per_ohm_m_s": {"a": {"300 K": 2.5e-05, "600 K": 0.018, "900 K": 0.2}, "c": {"300 K": 2.5e-05, "600 K": 0.018, "900 K": 0.19}}, "undoped_carriers_of_each_sign_per_cm3": {"300 K": 80000000000000.0, "600 K": 6.8e+16, "900 K": 1.1e+18}, "fermi_level_above_the_conduction_band_bottom_eV": {"300 K": [0.02, 0.15, 0.4, null], "600 K": [-0.04, 0.12, 0.35, null], "900 K": [-0.1, 0.06, 0.3, null]}, "conductivity_mass_in_electron_masses": {"300 K": [0.11, 0.14, 0.3, null], "600 K": [0.13, 0.16, 0.33, null], "900 K": [0.18, 0.21, 0.39, null]}, "seebeck_mass_in_electron_masses": {"300 K": [0.096, 0.1, 0.38, null], "600 K": [0.11, 0.12, 0.37, null], "900 K": [0.15, 0.17, 0.4, null]}, "highest_power_factor_over_relaxation_time_1e10_W_per_m_K2_s": {"300 K": 3.9, "600 K": 13, "900 K": 23}, "doping_at_that_power_factor_per_cm3": {"300 K": 3e+20, "600 K": 4e+20, "900 K": 5e+20}, "seebeck_coefficient_at_that_power_factor_microvolt_per_K": {"300 K": -47, "600 K": -78, "900 K": -103}, "with_a_coefficient_of_at_least_100_microvolt_per_K": {"highest_power_factor_over_relaxation_time_1e10_W_per_m_K2_s": {"300 K": 1.1, "600 K": 3.7}, "doping_at_that_power_factor_per_cm3": {"300 K": 2e+18, "600 K": 3e+19}, "seebeck_coefficient_at_that_power_factor_microvolt_per_K": {"300 K": -140, "600 K": -101}}, "gap_of_these_bands_eV": 0.56}, "ground_state": {"method": "r²SCAN+rVV10", "program": "dft", "energy_above_hull_meV_per_atom": 58, "magnetic_order": "none"}, "notes_on_the_results": {"notes": ["The bands are r²SCAN's, corrected by a fit to HSE06's own levels at 47 k-points. Near the edges the fit misses a point that is left out of it by about 19 meV, on average.", "The bands have a gap of 0.56 eV, against next to no gap or overlap in r²SCAN with spin–orbit coupling. HSE06 was made self-consistent on a thin k-mesh, which can widen a narrow gap by about 0.05 eV.", "Within 0.3 eV of their bottom, the conduction bands have minima at Γ (one valley). Near the valence band's top the fit misses one of HSE06's own levels by 26 meV.", "If the real crystal has a gap, even HSE06 may leave it too narrow or closed, since the structure was relaxed without one, which can move the bonds that set it.", "The undoped crystal's own electrons and holes change the coefficient by 10 μV/K or more up to 10¹⁸ per cm³ at 900 K, and the second set's often at heavier doping and lower temperature too. Those values hang on the gap, and on giving electrons and holes the same relaxation time.", "A null Seebeck coefficient at one doping is where the Fermi level would lie over 0.5 eV beyond the gap, which wasn't calculated.", "The highest power factor is sought among the dopings of 10¹⁷ to 10²¹ per cm³ that give the coefficient the carriers' own sign, and leave the Fermi level within 0.5 eV of the gap. At 600 and 900 K it is still rising at one of those limits. At 300 and 600 K its coefficient is under 100 μV/K in size, so the carriers' own conduction of heat would leave a poor thermoelectric.", "The remaining notes are on the crystal's structure and ground state.", "Another structure of this formula, one built by analogy with a form of Ag₃PSe₄, in space group Pmn2_1, lies 19 meV per atom below the crystal."]}, "run_times": {"this_property": ["r²SCAN single point, 2 runs (8 atoms): 9 s (75 k-points) and 23 s (432 k-points) on 4 vCPUs (AMD EPYC).", "r²SCAN single point with band energies, 2 runs (8 atoms, 245 k-points): 16 s (bands at 3 k-points) and 36 s (bands at 105 k-points) on 4 vCPUs (AMD EPYC).", "r²SCAN single point with band energies (8 atoms, 245 k-points, bands at 336 k-points): 28 s on 16 vCPUs (AMD EPYC).", "r²SCAN+SOC single point with band energies, 8 runs (8 atoms, 245 k-points): from 16 s (bands at 5 k-points) to 53 s (bands at 94 k-points) on 16 vCPUs (AMD EPYC), summing to 3.9 min.", "Gaussian-process model of a hybrid's correction to the bands, 4 runs: 2 s each on 4 vCPUs (AMD EPYC), summing to 8 s.", "HSE06+SOC single point with band energies, 3 runs (8 atoms, 16 k-points, light settings): from 2.9 min (bands at 12 k-points) to 4.5 min (bands at 18 k-points) on 16 vCPUs (AMD EPYC), summing to 10 min.", "BoltzTraP2, band interpolation and Boltzmann transport (8 atoms, 10 bands, 184 irreducible k-points): 14 s on 4 vCPUs (AMD EPYC).", "BoltzTraP2, band interpolation and search for valleys (8 atoms, 10 bands, 184 irreducible k-points): 12 s on 4 vCPUs (AMD EPYC).", "Together these used 4.1 vCPU-hours."]}}